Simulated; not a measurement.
{"formula": "BaMgGe", "space_group": "P2_13", "property": "band gap", "method": {"name": "HSE06, without phonons or spin–orbit coupling, but for the values that name the coupling", "program": "dft", "known_error": "In our tests on 27 semiconductors to which it gave under 1 eV, HSE06 missed the measured gap by 0.2 eV on average."}, "notes": ["HSE06's band edges were sought on its k-mesh, at points where the ground state's bands lie at or near their edges, and where its own levels pointed to a narrower gap. So a place that symmetry doesn't fix is usually taken from those bands, and is only rough.", "Coordinates of k are in the reciprocal axes of the conventional cell."], "caution": "The crystal's structure or ground state is in some doubt; see the notes after the results.", "structure": {"cell": {"a": 7.267}, "sites": [["Ba", "4a", 0.0849, 0.0849, 0.0849], ["Mg", "4a", 0.3988, 0.3988, 0.3988], ["Ge", "4a", 0.8091, 0.8091, 0.8091]], "relaxed_in": "r²SCAN", "starting_structure": "a calculated one from the Alexandria database"}, "values": {"band_gap_eV": 0.82, "gap_type": "indirect", "valence_top_at": "M", "conduction_bottom_at": "Γ", "least_direct_gap_eV": 1.35, "least_direct_gap_at": "near k = (0.4, 0.4, 0)", "band_gap_with_spin_orbit_eV": 0.82}, "ground_state": {"method": "r²SCAN", "program": "dft", "energy_above_hull_meV_per_atom": 79, "band_gap_eV": 0.79, "magnetic_order": "none"}, "notes_on_the_results": {"notes": ["Spin–orbit coupling doesn't change the gap in r²SCAN on this structure, and so is taken not to change HSE06's.", "The remaining notes are on the crystal's structure and ground state.", "The crystal lies 79 meV per atom above another structure of this formula, a measured one (COD 9008328) in space group P4/nmm."]}, "run_times": {"this_property": ["HSE06 single point with band energies (12 atoms, 54 k-points, bands at 5 k-points): 44 s on 16 vCPUs (AMD EPYC).", "r²SCAN+SOC single point with band energies (12 atoms, 54 k-points, with a search for the band edges over many further k-points): 53 s on 16 vCPUs (AMD EPYC).", "Together these used 26 vCPU-minutes.", "Of these, the runs added for a study of the band edges with spin–orbit coupling (methods run: r²SCAN+SOC) used 14 vCPU-minutes.", "A calculation may also rest on runs that weren't added for it."]}}